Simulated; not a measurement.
{"formula": "Ca2WO5", "space_group": "P2_1/c", "property": "orbital make-up of the electronic states", "method": {"name": "r²SCAN, with Löwdin's projections of the states", "program": "our DFT code", "known_error": "In our tests on 61 crystals, our DFT code and VASP agreed within 0.05 eV on a centre and 1 point on a share nine times in ten, but another choice of orbitals often changes a share by 10 to 60% of itself, and typically moves a centre by 0.1 eV, or by 0.3 for an early metal's d and 0.7 for a metal's p."}, "notes": ["Our DFT code projects the states on free atoms' orbitals, made orthogonal by Löwdin's method, and our own script averages over energy, so counts and shares are approximate.", "A shell's centre is the mean energy of the middle 80% of its filled states, over all its element's atoms, and its marks are the means around their 10% and 90% points. Its count includes its share of the bonds, so a formally empty shell has one too.", "What a shell has below the lowest energy that is counted, as in the 2s bands of N, O and F, is left out, so its count can be short.", "Energies are from the valence-band top, and states are counted down to −12 eV. A shell may have gaps between its marks, so its centre is a mean and needn't be a level. Weight in a distant band can pull a mark far out, and the centre too.", "The shares of the highest filled and the lowest empty state are means over any states that are degenerate with them. Those within 0.3 eV can differ, since a flatter band nearby can outweigh that state.", "The rest of the states lies in shells that aren't named, such as most elements' outer s, or in no orbital, as between the atoms. Most metals' empty p shells aren't projected on, so their neighbours' counts and shares take in part of that weight.", "The empty d shell of Ca is projected on for the shares, and not for the counts.", "The d shell of Ca is wide enough to take in part of the neighbours' states, so its weight in the filled states can be too high.", "These states are calculated without spin–orbit coupling, which would split W 5d.", "The remaining notes are on the crystal's structure and ground state.", "In a wide-gap oxide of Ti, V, Nb, Ta, Mo or W, the gap in r²SCAN is typically 0 to 15% below the measured edge of absorption, by our tests."], "caution": "The crystal's structure or ground state is in some doubt; see the notes after the results.", "structure": {"cell": {"a": 7.435, "b": 5.285, "c": 11.062, "beta": 109.11}, "sites": [["Ca", "4e", 0.1542, 0.0812, 0.3137], ["Ca", "4e", 0.3406, 0.5103, 0.1292], ["W", "2a", 0, 0, 0], ["W", "2b", 0.5, 0, 0], ["O", "4e", 0.0055, 0.229, 0.6126], ["O", "4e", 0.1139, 0.7033, 0.6457], ["O", "4e", 0.2511, 0.1277, 0.0003], ["O", "4e", 0.3929, 0.6926, 0.9276], ["O", "4e", 0.4438, 0.1538, 0.8332]], "relaxed_in": "r²SCAN", "starting_structure": "a calculated one from the Materials Project"}, "values": {"filled_shells": {"W 5d": {"electrons_per_atom": 3.1, "centre_eV": -4.11, "lower_mark_eV": -5.3, "upper_mark_eV": -2.3}, "O 2p": {"electrons_per_atom": 5.1, "centre_eV": -2.06, "lower_mark_eV": -4.5, "upper_mark_eV": -0.5}}, "shares_within_0.3_eV_of_the_valence_band_top_percent": {"O 2p": 94, "Ca 3d": 3, "W 5d": 1, "the rest": 1}, "shares_within_0.3_eV_of_the_conduction_band_bottom_percent": {"W 5d": 65, "O 2p": 28, "Ca 3d": 4, "the rest": 3}, "shares_of_the_highest_filled_state_percent": {"O 2p": 98, "Ca 3d": 1, "the rest": 1}, "shares_of_the_lowest_empty_state_percent": {"W 5d": 67, "O 2p": 25, "Ca 3d": 5, "the rest": 2}}, "ground_state": {"method": "r²SCAN", "program": "our DFT code", "energy_above_hull_meV_per_atom": 41, "magnetic_order": "none"}, "notes_on_the_results": {"notes": ["The remaining notes are on the crystal's structure and ground state.", "Learned potentials relaxed some other structures of this formula and put them higher, and DFT didn't calculate them, so one may still be lower."]}, "run_times": {"this_property": ["Our DFT code, r²SCAN single point with density of states, 2 runs (32 atoms, 60 k-points, 528-point k-mesh for the density of states): 46 to 60 s each on 16 vCPUs (AMD EPYC).", "Of these, the runs added for the analysis of the shells (methods run: r²SCAN) used 16 vCPU-minutes.", "Of these, the runs added for the analysis of the band edges (methods run: r²SCAN) used 12 vCPU-minutes.", "A calculation may also rest on runs that weren't added for it."]}}